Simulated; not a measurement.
{"series": "Core levels after adsorption of C2H2 on bare silicides and aluminides", "what_changes": "the compound", "about": "These values are gathered from the members' own records, and the series may have further members that aren't given here. A pair of members is compared in the methods that have both. The methods disagree on it if two put it in opposite orders, each by more than any stated margin, and it's otherwise too close to tell if one is within that margin. Signs are counted likewise. A percentage is null where the mean size is within the margin. Agreement between methods doesn't show that they're right.", "quantities": [{"quantity": "C 1s binding energy from the Fermi level, in eV", "methods_and_checks": ["Plane-wave PAW DFT in VASP 6.6.1, as the difference of total energies with and without a core hole, corrected on a surface for the hole's periodic images. Each functional takes the same structure, which r²SCAN+rVV10 in our DFT code relaxed, mostly from a learned potential's proposal. Each element's binding energies are tied to one measured line, so the functionals' agreement on their size shows little, and it's their changes between members that test them. The runs have a frozen core, and on our test molecules r²SCAN's 2p shifts of Al, Si, P and S were on average 6 to 7% larger than all-electron PySCF's, by up to 0.6 eV, and some metals' were off by as large a share or more. A small shift whose initial- and final-state parts nearly cancel can be off by a larger one. A member with unlike atoms of an element gives the sort that its note names. Unless the quantity names an element, that atom can be of another element from one member to the next, as the one that binds comes first. Outside metals each face has its own zero, its vacuum level, so a change of binding energy between faces includes that of their potentials, and spectra wouldn't show it as it stands. Members can differ in their site and coverage, and their own records have the known errors."], "members": [{"member": "bare C54-TiSi₂(001)", "note": "1s of C in C2H2, bonded to H and C, and to Si and Ti of the surface; its sort is unchecked against measurements", "r²SCAN": 283.04, "RPBE": 283.08, "PBEsol": 283.22}, {"member": "bare CoSi₂(111), ending in a Si–Co–Si trilayer", "note": "1s of C in C2H2, bonded to H and C, and to Si and Co of the surface; its sort is unchecked against measurements", "r²SCAN": 283.33, "RPBE": 283.39, "PBEsol": 283.54}, {"member": "bare NiSi(010), in the setting Pnma, whose b is the shortest axis", "note": "1s of C in C2H2, bonded to H and C, and to Si of the surface; its sort is unchecked against measurements", "r²SCAN": 283.2, "RPBE": 283.21, "PBEsol": 283.35}, {"member": "bare NiAl(110)", "note": "1s of C in C2H2, bonded to H and C, and to Al and 2 Ni of the surface; its sort is unchecked against measurements", "r²SCAN": 283.49, "RPBE": 283.57, "PBEsol": 283.74}], "agreement": {"margin": 0.1, "all methods": {"on_each_member's_sign": {"agree": 4, "disagree": 0}, "on_each_pair's_order": {"agree": 6, "disagree": 0}}, "RPBE against r²SCAN": {"on_each_member's_sign": {"agree": 4, "disagree": 0}, "on_each_pair's_order": {"agree": 6, "disagree": 0}, "mean_difference": 0.0475, "mean_absolute_difference_as_percent_of_the_mean_size": 0.0, "mean_absolute_difference_in_changes_between_members_as_percent_of_their_mean_size": 15.5}, "PBEsol against r²SCAN": {"on_each_member's_sign": {"agree": 4, "disagree": 0}, "on_each_pair's_order": {"agree": 6, "disagree": 0}, "mean_difference": 0.198, "mean_absolute_difference_as_percent_of_the_mean_size": 0.1, "mean_absolute_difference_in_changes_between_members_as_percent_of_their_mean_size": 22.3}}}, {"quantity": "shift from free C2H2's C bonded to H and C, in eV", "methods_and_checks": ["Plane-wave PAW DFT in VASP 6.6.1, as the difference of total energies with and without a core hole, corrected on a surface for the hole's periodic images. Each functional takes the same structure, which r²SCAN+rVV10 in our DFT code relaxed, mostly from a learned potential's proposal. Each element's binding energies are tied to one measured line, so the functionals' agreement on their size shows little, and it's their changes between members that test them. The runs have a frozen core, and on our test molecules r²SCAN's 2p shifts of Al, Si, P and S were on average 6 to 7% larger than all-electron PySCF's, by up to 0.6 eV, and some metals' were off by as large a share or more. A small shift whose initial- and final-state parts nearly cancel can be off by a larger one. A member with unlike atoms of an element gives the sort that its note names. Unless the quantity names an element, that atom can be of another element from one member to the next, as the one that binds comes first. Outside metals each face has its own zero, its vacuum level, so a change of binding energy between faces includes that of their potentials, and spectra wouldn't show it as it stands. Members can differ in their site and coverage, and their own records have the known errors."], "members": [{"member": "bare C54-TiSi₂(001)", "note": "1s of C in C2H2, bonded to H and C, and to Si and Ti of the surface; counted from free C2H2's C bonded to H and C; its sort is unchecked against measurements", "r²SCAN": -4.56, "RPBE": -4.55, "PBEsol": -4.4}, {"member": "bare CoSi₂(111), ending in a Si–Co–Si trilayer", "note": "1s of C in C2H2, bonded to H and C, and to Si and Co of the surface; counted from free C2H2's C bonded to H and C; its sort is unchecked against measurements", "r²SCAN": -2.74, "RPBE": -2.85, "PBEsol": -2.72}, {"member": "bare NiSi(010), in the setting Pnma, whose b is the shortest axis", "note": "1s of C in C2H2, bonded to H and C, and to Si of the surface; counted from free C2H2's C bonded to H and C; its sort is unchecked against measurements", "r²SCAN": -3.44, "RPBE": -3.55, "PBEsol": -3.39}, {"member": "bare NiAl(110)", "note": "1s of C in C2H2, bonded to H and C, and to Al and 2 Ni of the surface; counted from free C2H2's C bonded to H and C; its sort is unchecked against measurements", "r²SCAN": -3.04, "RPBE": -3.11, "PBEsol": -2.92}], "agreement": {"margin": 0.1, "all methods": {"on_each_member's_sign": {"agree": 4, "disagree": 0}, "on_each_pair's_order": {"agree": 6, "disagree": 0}}, "RPBE against r²SCAN": {"on_each_member's_sign": {"agree": 4, "disagree": 0}, "on_each_pair's_order": {"agree": 6, "disagree": 0}, "mean_difference": -0.07, "mean_absolute_difference_as_percent_of_the_mean_size": 2.2, "mean_absolute_difference_in_changes_between_members_as_percent_of_their_mean_size": 6.8}, "PBEsol against r²SCAN": {"on_each_member's_sign": {"agree": 4, "disagree": 0}, "on_each_pair's_order": {"agree": 6, "disagree": 0}, "mean_difference": 0.0875, "mean_absolute_difference_as_percent_of_the_mean_size": 2.5, "mean_absolute_difference_in_changes_between_members_as_percent_of_their_mean_size": 8.4}}}, {"quantity": "shift from the substrate's own line, of a surface atom that the species has changed, in eV", "methods_and_checks": ["Plane-wave PAW DFT in VASP 6.6.1, as the difference of total energies with and without a core hole, corrected on a surface for the hole's periodic images. Each functional takes the same structure, which r²SCAN+rVV10 in our DFT code relaxed, mostly from a learned potential's proposal. Each element's binding energies are tied to one measured line, so the functionals' agreement on their size shows little, and it's their changes between members that test them. The runs have a frozen core, and on our test molecules r²SCAN's 2p shifts of Al, Si, P and S were on average 6 to 7% larger than all-electron PySCF's, by up to 0.6 eV, and some metals' were off by as large a share or more. A small shift whose initial- and final-state parts nearly cancel can be off by a larger one. A member with unlike atoms of an element gives the sort that its note names. Unless the quantity names an element, that atom can be of another element from one member to the next, as the one that binds comes first. Outside metals each face has its own zero, its vacuum level, so a change of binding energy between faces includes that of their potentials, and spectra wouldn't show it as it stands. Members can differ in their site and coverage, and their own records have the known errors."], "members": [{"member": "bare C54-TiSi₂(001)", "note": "2p3/2 of surface Ti bonded to 8 Si, and to 2 C of the species; its sort is unchecked against measurements", "r²SCAN": 0.34, "RPBE": 0.31, "PBEsol": 0.32}, {"member": "bare CoSi₂(111), ending in a Si–Co–Si trilayer", "note": "2p3/2 of surface Co bonded to 7 Si, and to 2 C of the species; its sort is unchecked against measurements", "r²SCAN": -0.04, "RPBE": -0.04, "PBEsol": -0.03}, {"member": "bare NiSi(010), in the setting Pnma, whose b is the shortest axis", "note": "2p3/2 of surface Si bonded to 4 Ni and Si, and to C of the species; its sort is unchecked against measurements", "r²SCAN": -0.36, "RPBE": -0.38, "PBEsol": -0.36}, {"member": "bare NiAl(110)", "note": "2p3/2 of surface Ni bonded to 6 Al and 4 Ni, and to 2 C of the species; its sort is unchecked against measurements", "r²SCAN": -0.32, "RPBE": -0.31, "PBEsol": -0.29}], "agreement": {"margin": 0.1, "all methods": {"on_each_member's_sign": {"agree": 3, "disagree": 0, "too_close_to_tell": 1}, "on_each_pair's_order": {"agree": 5, "disagree": 0, "too_close_to_tell": 1}}, "RPBE against r²SCAN": {"on_each_member's_sign": {"agree": 3, "disagree": 0, "too_close_to_tell": 1}, "on_each_pair's_order": {"agree": 5, "disagree": 0, "too_close_to_tell": 1}, "mean_difference": -0.01, "mean_absolute_difference_as_percent_of_the_mean_size": 5.7, "mean_absolute_difference_in_changes_between_members_as_percent_of_their_mean_size": 5.9}, "PBEsol against r²SCAN": {"on_each_member's_sign": {"agree": 3, "disagree": 0, "too_close_to_tell": 1}, "on_each_pair's_order": {"agree": 5, "disagree": 0, "too_close_to_tell": 1}, "mean_difference": 0.005, "mean_absolute_difference_as_percent_of_the_mean_size": 5.7, "mean_absolute_difference_in_changes_between_members_as_percent_of_their_mean_size": 6.7}}}]}